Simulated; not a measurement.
{"material": "Pd on AlGaSb₂(110)", "family": "semiconductors under one contact", "design": {"semiconductor": "AlGaSb2", "face": "(110)", "contact": "Pd"}, "name": "Pd on AlGaSb₂(110)", "semiconductor": "AlGaSb2", "semiconductor_face": "(110)", "contact": "Pd", "contact_structure": "fcc", "contact_space_group": "Fm-3m", "spin": "none, so any magnetic order is left out", "terminating_element": null, "segregated_element": null, "method": "Periodic cells of alternating semiconductor and contact, each with two interfaces and its own orientation of the contact, which takes the strain. The learned potential PET-MAD chose each cell's endings and arrangement. Our DFT code then relaxed all but the semiconductor's middle in r²SCAN (PAW, 480 eV). A barrier joins r²SCAN's Fermi level to the bulk's HSE06 band edges through the electrostatic potential in that middle, with spin–orbit coupling in the valence edge. It and the interface energy are means of the cell's two interfaces. The interface energy is against the bulk semiconductor and the strained contact, whose strain energy is the learned potential's, at the chemical potentials given, which are in the middle of any range that is left free, and against the pure element for any added atoms. That with no reservoir has each cell at the potentials that favour it least, of those that the two crystals allow with the difference between the two mixed elements held as given. A relaxation has settled once its forces are under 0.12 eV/Å and the next step promises under 0.03 eV, or once they are under 0.35 eV/Å and two steps have gained under 0.03 eV.", "check_against_measurements": {"summary": "The calculated electron barriers were compared with 84 published values, for cleanly laid metals and a few silicides on 16 semiconductors, and their difference between two semiconductors under one contact was 0.42 eV off (root mean square), or 0.38 eV without two partly finished cases. Diamond, SiC, GaN and ZnO were then set aside, as their barriers had been 0.6 to 1.2 eV off in separate checks of changing the contact, and on the other eleven it was 0.30 eV off, against 0.58 eV for predicting none, with barriers that were 0.16 eV too low on average, and nearly 0.4 eV on ZnS, ZnTe and CdTe. The difference between two contacts on one III–V crystal was worse than predicting none, and so was that between two nitrides or other such compounds on Si or Ge. On Ge, counting a later comparison, six of the seven contacts that were calculated under 0.35 eV measure 0.49 to 0.60. The ordered alloys, InAs, GaSb, AlSb, AlP, BP, BAs, BeTe, CdSe, the polar faces of CdS, compound contacts on any of these but Si and Ge, hole barriers, interface energies and the effect of changing the face are unchecked.", "properties": {"electron barrier": {"bar": "missed, with an error in a change of 0.42 eV, against a bar of 0.40 and 1.50 for predicting no change, once two partly finished cases are counted", "least_change_taken_as_resolved": "0.45 eV"}}, "failed": {"a barrier's change between two contacts on one III–V crystal": "an error in a change of 0.22 eV, against a bar of 0.40 and 0.17 for predicting no change", "a barrier's change between two nitrides or other such compounds on Si or Ge": "an error in a change of 0.36 eV, against a bar of 0.40 and 0.26 for predicting no change"}}, "notes": ["every interface is clean and at 0 K; the search lets the outer 3 to 4 Å of each crystal mix, which for a reactive metal can take up most or all of the contact, as that may be only 11 Å thick", "the search is short and can miss the lowest arrangement, and the barriers have no image lowering or band bending", "the k-mesh is shifted to leave out the zone's centre, so states at a band's very edge aren't sampled; a negative barrier means that the Fermi level lies in the band, and its size is rough", "VASP supplied the band edges' small steps from the k-mesh to the true extrema, and the spin–orbit shift", "the two mixed elements' chemical potentials differ as the energies of formation of AlSb and GaSb do, or as nearly as the contact allows", "AlGaSb₂ is an ordered crystal, which stands for the alloy with equal parts", "a parent compound's calculated gap is 0.2 to 0.4 eV too narrow, so this crystal's is probably narrower than the real alloy's"], "caution": "Some of these results are doubtful; see the notes after them.", "electron_barrier_eV": 0.47, "hole_barrier_eV": 0.38, "hse06_band_gap_eV": 0.85, "interface_energy_J_per_m2": -2.58, "interface_energy_with_no_reservoir_J_per_m2": -2.52, "values_are": "means over the cells", "cells_without_a_result": 0, "barrier_standard_error_eV": 0.08, "barrier_standard_error_is": "from the 0.14 eV by which such a contact's cells usually scatter", "chemical_potentials_against_the_elements_eV": {"Al": -0.3, "Ga": -0.23, "Sb": -0.23, "Pd": 0.0}, "cells": [{"contact_face": "(110)", "contact_strains_percent": [-3.4, -3.6], "area_angstrom2": 80.4, "formula": "Al23Ga19Pd68Sb38", "electron_barrier_eV": 0.52, "hole_barrier_eV": 0.33, "interface_energy_J_per_m2": -2.82, "rough_electron_barriers_at_the_semiconductors_upper_and_lower_faces_from_the_field_in_its_middle_eV": [0.59, 0.45], "depth_of_the_deepest_atom_whose_bonding_differs_from_the_bulks_angstrom": 4.4, "k_mesh": [4, 4, 1], "largest_force_eV_per_angstrom": 0.102, "relaxation_settled": true, "thickest_mixed_layer_angstrom": 7.0, "contact_atoms": 68, "contact_atoms_over_3.6_angstrom_from_the_semiconductors": 7, "structure_from_the_learned_potential": {"lattice_angstrom": [[4.358, 6.152, 0.0], [-8.716, 6.152, 0.0], [5.648, 0.043, 37.917]], "species": ["Ga", "Sb", "Sb", "Pd", "Pd", "Pd", "Pd", "Pd", "Al", "Pd", "Pd", "Al", "Pd", "Pd", "Ga", "Ga", "Al", "Pd", "Sb", "Al", "Pd", "Ga", "Pd", "Pd", "Pd", "Pd", "Pd", "Sb", "Pd", "Sb", "Al", "Pd", "Pd", "Al", "Pd", "Sb", "Al", "Sb", "Sb", "Sb", "Sb", "Sb", "Ga", "Ga", "Ga", "Sb", "Al", "Sb", "Al", "Sb", "Al", "Ga", "Sb", "Ga", "Sb", "Ga", "Sb", "Sb", "Al", "Sb", "Al", "Sb", "Al", "Ga", "Sb", "Ga", "Sb", "Ga", "Sb", "Sb", "Al", "Sb", "Al", "Sb", "Al", "Ga", "Sb", "Ga", "Sb", "Ga", "Sb", "Sb", "Sb", "Sb", "Al", "Al", "Al", "Pd", "Pd", "Pd", "Pd", "Ga", "Pd", "Pd", "Ga", "Al", "Sb", "Al", "Sb", "Pd", "Pd", "Sb", "Pd", "Pd", "Ga", "Pd", "Pd", "Pd", "Pd", "Pd", "Pd", "Sb", "Sb", "Sb", "Al", "Al", "Pd", "Pd", "Pd", "Pd", "Pd", "Pd", "Pd", "Pd", "Pd", "Pd", "Pd", "Pd", "Pd", "Pd", "Pd", "Pd", "Pd", "Pd", "Pd", "Pd", "Pd", "Pd", "Pd", "Pd", "Pd", "Pd", "Pd", "Pd", "Pd", "Pd", "Pd", "Pd"], "cartesian_positions_angstrom": [[-5.437, 5.246, -17.056], [-5.372, 9.906, -16.881], [-1.086, 2.104, -16.756], [-7.645, 6.626, -16.728], [-1.021, 6.75, -16.43], [-3.326, 3.707, -16.348], [-3.462, 8.092, -16.346], [1.451, 5.462, -16.07], [-1.131, 9.05, -15.62], [1.593, 2.681, -15.26], [-3.151, 10.52, -15.17], [-3.048, 5.904, -15.198], [-0.806, 4.275, -15.071], [-5.515, 6.454, -14.827], [-0.097, 6.557, -14.134], [-8.14, 6.708, -14.255], [-4.648, 8.726, -14.083], [-2.211, 7.958, -13.704], [-2.818, 3.365, -13.642], [1.591, 4.424, -13.623], [2.299, 6.84, -13.413], [-6.238, 4.502, -13.062], [-4.512, 11.008, -12.702], [-6.594, 8.18, -12.617], [-4.091, 5.756, -12.541], [-0.645, 4.294, -12.265], [-0.32, 8.94, -11.725], [-0.228, 1.403, -11.506], [-3.962, 8.532, -11.474], [-1.868, 6.725, -11.327], [1.154, 6.919, -11.134], [1.955, 4.542, -11.123], [-6.577, 5.79, -10.899], [-6.106, 8.329, -10.21], [-2.176, 2.814, -10.118], [-4.164, 4.774, -9.926], [-2.086, 9.294, -9.916], [-4.429, 10.788, -9.857], [-0.14, 4.545, -9.618], [-2.196, 1.616, -7.753], [-6.555, 7.666, -7.662], [-2.17, 7.801, -7.644], [-4.322, 6.203, -7.584], [4.288, 6.186, -7.569], [-0.009, 6.269, -7.532], [-4.358, 4.62, -5.448], [-2.179, 9.228, -5.448], [-4.358, 10.772, -5.448], [2.179, 3.076, -5.448], [0.0, 4.62, -5.448], [-2.179, 3.076, -5.448], [-4.358, 6.152, -3.269], [-2.179, 7.684, -3.269], [4.358, 6.152, -3.269], [-6.537, 7.684, -3.269], [0.0, 6.152, -3.269], [2.179, 7.684, -3.269], [-4.358, 4.62, -1.09], [-2.179, 9.228, -1.09], [-4.358, 10.772, -1.09], [2.179, 3.076, -1.09], [0.0, 4.62, -1.09], [-2.179, 3.076, -1.09], [-4.358, 6.152, 1.09], [-2.179, 7.684, 1.09], [4.358, 6.152, 1.09], [-6.537, 7.684, 1.09], [0.0, 6.152, 1.09], [2.179, 7.684, 1.09], [-4.358, 4.62, 3.269], [-2.179, 9.228, 3.269], [-4.358, 10.772, 3.269], [2.179, 3.076, 3.269], [0.0, 4.62, 3.269], [-2.179, 3.076, 3.269], [-4.358, 6.152, 5.448], [-2.179, 7.684, 5.448], [4.358, 6.152, 5.448], [-6.537, 7.684, 5.448], [0.0, 6.152, 5.448], [2.179, 7.684, 5.448], [0.285, 4.668, 7.63], [-4.534, 11.14, 7.787], [-4.384, 5.081, 7.837], [-6.865, 8.611, 8.017], [-2.434, 8.516, 8.024], [-1.717, 2.108, 8.092], [-1.999, 4.351, 8.944], [-0.044, 8.868, 8.983], [-2.323, 10.789, 9.136], [-4.706, 9.031, 9.242], [-0.692, 6.492, 9.456], [0.276, 0.922, 9.417], [-3.21, 6.741, 9.649], [-5.845, 6.887, 9.95], [-0.386, 3.134, 10.464], [2.193, 6.529, 10.677], [-2.251, 8.956, 10.932], [-3.383, 4.131, 11.207], [-4.129, 10.837, 11.396], [-0.025, 7.777, 11.555], [2.25, 3.423, 11.677], [-5.779, 5.236, 11.86], [-4.379, 7.927, 11.888], [0.404, 0.816, 12.29], [-2.213, 6.264, 12.342], [0.021, 4.714, 12.438], [-1.655, 2.436, 12.528], [2.546, 5.815, 13.316], [-1.93, 8.996, 13.43], [-6.465, 7.7, 13.692], [-4.305, 6.106, 13.966], [-4.022, 10.506, 14.076], [0.35, 7.472, 14.089], [-1.901, 4.466, 14.244], [0.32, 2.906, 14.327], [0.187, 0.59, 15.297], [-1.964, 6.766, 15.242], [-4.114, 3.741, 15.239], [0.259, 5.199, 15.321], [-1.896, 2.19, 15.351], [2.444, 3.748, 15.404], [-6.317, 5.239, 15.373], [-4.153, 8.287, 15.393], [0.25, 2.912, 16.898], [2.439, 6.017, 16.884], [-1.936, 4.482, 16.85], [0.228, 7.549, 16.824], [-4.135, 6.012, 16.86], [-1.955, 9.084, 16.825], [-6.335, 7.545, 16.887], [-4.115, 10.641, 16.95], [-1.944, 2.126, 18.329], [0.258, 5.243, 18.277], [-4.136, 3.689, 18.22], [-1.94, 6.794, 18.26], [-6.319, 5.251, 18.352], [-4.129, 8.344, 18.33], [0.232, 0.62, 18.402], [2.427, 3.714, 18.408], [0.217, 7.55, 19.765], [-1.926, 4.417, 19.734], [-1.944, 9.125, 19.826], [-4.148, 6.019, 19.71], [-4.077, 10.674, 19.965], [-6.33, 7.541, 19.893], [2.426, 5.995, 19.922], [0.217, 2.914, 19.859]]}, "structure_relaxed_in_r2scan": {"lattice_angstrom": [[4.358, 6.152, 0.0], [-8.716, 6.152, 0.0], [5.668, -0.048, 38.008]], "species": ["Ga", "Sb", "Sb", "Pd", "Pd", "Pd", "Pd", "Pd", "Al", "Pd", "Pd", "Al", "Pd", "Pd", "Ga", "Ga", "Al", "Pd", "Sb", "Al", "Pd", "Ga", "Pd", "Pd", "Pd", "Pd", "Pd", "Sb", "Pd", "Sb", "Al", "Pd", "Pd", "Al", "Pd", "Sb", "Al", "Sb", "Sb", "Sb", "Sb", "Sb", "Ga", "Ga", "Ga", "Sb", "Al", "Sb", "Al", "Sb", "Al", "Ga", "Sb", "Ga", "Sb", "Ga", "Sb", "Sb", "Al", "Sb", "Al", "Sb", "Al", "Ga", "Sb", "Ga", "Sb", "Ga", "Sb", "Sb", "Al", "Sb", "Al", "Sb", "Al", "Ga", "Sb", "Ga", "Sb", "Ga", "Sb", "Sb", "Sb", "Sb", "Al", "Al", "Al", "Pd", "Pd", "Pd", "Pd", "Ga", "Pd", "Pd", "Ga", "Al", "Sb", "Al", "Sb", "Pd", "Pd", "Sb", "Pd", "Pd", "Ga", "Pd", "Pd", "Pd", "Pd", "Pd", "Pd", "Sb", "Sb", "Sb", "Al", "Al", "Pd", "Pd", "Pd", "Pd", "Pd", "Pd", "Pd", "Pd", "Pd", "Pd", "Pd", "Pd", "Pd", "Pd", "Pd", "Pd", "Pd", "Pd", "Pd", "Pd", "Pd", "Pd", "Pd", "Pd", "Pd", "Pd", "Pd", "Pd", "Pd", "Pd", "Pd", "Pd"], "cartesian_positions_angstrom": [[-5.471, 5.342, -17.081], [-5.45, 9.94, -16.862], [-1.104, 2.215, -16.827], [-7.679, 6.767, -16.702], [-1.079, 6.877, -16.504], [-3.344, 3.77, -16.38], [-3.515, 8.184, -16.355], [1.381, 5.511, -16.203], [-1.205, 9.178, -15.667], [1.429, 2.831, -15.16], [-3.216, 10.625, -15.184], [-3.129, 5.984, -15.256], [-0.86, 4.569, -15.041], [-5.574, 6.567, -14.849], [0.12, 6.88, -14.351], [-8.145, 6.812, -14.188], [-4.66, 8.788, -14.073], [-2.199, 7.935, -13.784], [-2.793, 3.543, -13.648], [1.636, 4.662, -13.63], [2.326, 7.089, -13.188], [-6.253, 4.57, -13.126], [-4.59, 11.08, -12.731], [-6.539, 8.127, -12.583], [-4.148, 5.823, -12.503], [-0.353, 3.38, -12.549], [-0.265, 8.956, -11.848], [-0.125, 1.101, -11.192], [-3.946, 8.656, -11.504], [-1.933, 6.855, -11.364], [1.081, 6.906, -11.062], [1.9, 4.514, -11.131], [-6.638, 5.573, -10.864], [-6.072, 8.269, -10.225], [-2.177, 2.726, -10.12], [-4.151, 4.705, -9.92], [-2.05, 9.265, -9.864], [-4.529, 10.637, -9.675], [-0.393, 4.746, -9.878], [-2.226, 1.593, -7.722], [-6.518, 7.624, -7.665], [-2.147, 7.78, -7.627], [-4.274, 6.162, -7.6], [4.284, 6.216, -7.531], [-0.014, 6.196, -7.583], [-4.358, 4.62, -5.448], [-2.179, 9.228, -5.448], [-4.358, 10.772, -5.448], [2.179, 3.076, -5.448], [0.0, 4.62, -5.448], [-2.179, 3.076, -5.448], [-4.358, 6.152, -3.269], [-2.179, 7.684, -3.269], [4.358, 6.152, -3.269], [-6.537, 7.684, -3.269], [0.0, 6.152, -3.269], [2.179, 7.684, -3.269], [-4.358, 4.62, -1.09], [-2.179, 9.228, -1.09], [-4.358, 10.772, -1.09], [2.179, 3.076, -1.09], [0.0, 4.62, -1.09], [-2.179, 3.076, -1.09], [-4.358, 6.152, 1.09], [-2.179, 7.684, 1.09], [4.358, 6.152, 1.09], [-6.537, 7.684, 1.09], [0.0, 6.152, 1.09], [2.179, 7.684, 1.09], [-4.358, 4.62, 3.269], [-2.179, 9.228, 3.269], [-4.358, 10.772, 3.269], [2.179, 3.076, 3.269], [0.0, 4.62, 3.269], [-2.179, 3.076, 3.269], [-4.358, 6.152, 5.448], [-2.179, 7.684, 5.448], [4.358, 6.152, 5.448], [-6.537, 7.684, 5.448], [0.0, 6.152, 5.448], [2.179, 7.684, 5.448], [0.258, 4.698, 7.622], [-4.543, 11.175, 7.778], [-4.355, 5.046, 7.86], [-6.843, 8.642, 8.008], [-2.508, 8.628, 7.956], [-1.225, 2.285, 7.92], [-2.039, 4.3, 9.018], [-0.306, 8.844, 9.106], [-2.346, 10.866, 9.18], [-4.683, 9.071, 9.225], [-0.644, 6.351, 9.608], [0.347, 0.953, 9.42], [-3.115, 6.833, 9.586], [-5.749, 6.907, 9.933], [-0.495, 3.057, 10.565], [2.258, 6.509, 10.73], [-2.248, 8.998, 10.921], [-3.442, 4.05, 11.245], [-4.17, 10.866, 11.427], [-0.045, 7.683, 11.627], [2.175, 3.426, 11.803], [-5.803, 5.297, 11.886], [-4.384, 7.993, 11.878], [0.386, 0.82, 12.38], [-2.325, 6.196, 12.341], [-0.072, 4.688, 12.484], [-1.706, 2.414, 12.649], [2.496, 5.777, 13.349], [-1.954, 9.007, 13.409], [-6.475, 7.694, 13.761], [-4.341, 6.108, 14.046], [-4.044, 10.488, 14.141], [0.303, 7.504, 14.171], [-1.926, 4.461, 14.335], [0.281, 2.904, 14.404], [0.137, 0.574, 15.314], [-1.988, 6.776, 15.279], [-4.151, 3.741, 15.31], [0.244, 5.218, 15.372], [-1.944, 2.186, 15.456], [2.417, 3.751, 15.44], [-6.357, 5.232, 15.435], [-4.169, 8.296, 15.463], [0.224, 2.916, 16.942], [2.408, 6.018, 16.935], [-1.962, 4.497, 16.924], [0.191, 7.543, 16.91], [-4.162, 6.017, 16.921], [-1.979, 9.085, 16.889], [-6.363, 7.54, 16.91], [-4.144, 10.64, 17.002], [-1.964, 2.14, 18.398], [0.225, 5.241, 18.355], [-4.156, 3.696, 18.298], [-1.969, 6.787, 18.358], [-6.341, 5.249, 18.424], [-4.155, 8.332, 18.394], [0.218, 0.626, 18.459], [2.4, 3.705, 18.456], [0.206, 7.554, 19.822], [-1.96, 4.411, 19.866], [-1.966, 9.138, 19.883], [-4.155, 5.998, 19.798], [-4.117, 10.677, 20.018], [-6.331, 7.534, 19.945], [2.404, 5.994, 19.959], [0.206, 2.924, 19.902]]}}, {"contact_face": "(100)", "contact_strains_percent": [-0.3, -6.1], "area_angstrom2": 107.2, "formula": "Al29Ga23Pd105Sb52", "electron_barrier_eV": 0.39, "hole_barrier_eV": 0.46, "interface_energy_J_per_m2": -2.57, "depth_of_the_deepest_atom_whose_bonding_differs_from_the_bulks_angstrom": 6.5, "k_mesh": [4, 2, 1], "largest_force_eV_per_angstrom": 0.06, "relaxation_settled": true, "thickest_mixed_layer_angstrom": 8.8, "contact_atoms": 105, "contact_atoms_over_3.6_angstrom_from_the_semiconductors": 22, "structure_from_the_learned_potential": {"lattice_angstrom": [[-8.716, 0.0, 0.0], [-4.358, -12.304, 0.0], [-6.007, -4.725, 39.705]], "species": ["Al", "Al", "Al", "Sb", "Pd", "Pd", "Pd", "Pd", "Pd", "Pd", "Pd", "Pd", "Pd", "Pd", "Al", "Pd", "Sb", "Pd", "Al", "Pd", "Sb", "Sb", "Pd", "Sb", "Pd", "Ga", "Al", "Pd", "Pd", "Pd", "Sb", "Ga", "Sb", "Pd", "Ga", "Pd", "Pd", "Pd", "Pd", "Sb", "Sb", "Pd", "Sb", "Sb", "Al", "Pd", "Al", "Sb", "Al", "Pd", "Pd", "Pd", "Sb", "Ga", "Ga", "Sb", "Ga", "Ga", "Sb", "Sb", "Sb", "Al", "Sb", "Al", "Sb", "Al", "Sb", "Al", "Ga", "Sb", "Ga", "Sb", "Ga", "Sb", "Ga", "Sb", "Sb", "Al", "Sb", "Al", "Sb", "Al", "Sb", "Al", "Ga", "Sb", "Ga", "Sb", "Ga", "Sb", "Ga", "Sb", "Sb", "Al", "Sb", "Al", "Sb", "Al", "Sb", "Al", "Ga", "Sb", "Ga", "Sb", "Ga", "Sb", "Ga", "Sb", "Sb", "Sb", "Sb", "Sb", "Pd", "Al", "Al", "Al", "Al", "Pd", "Pd", "Pd", "Pd", "Pd", "Pd", "Ga", "Pd", "Pd", "Ga", "Sb", "Ga", "Ga", "Pd", "Sb", "Pd", "Pd", "Pd", "Pd", "Sb", "Pd", "Pd", "Pd", "Sb", "Pd", "Pd", "Pd", "Al", "Sb", "Sb", "Pd", "Al", "Sb", "Pd", "Pd", "Pd", "Pd", "Pd", "Pd", "Pd", "Pd", "Pd", "Pd", "Pd", "Sb", "Al", "Al", "Pd", "Pd", "Pd", "Pd", "Pd", "Pd", "Pd", "Pd", "Pd", "Pd", "Pd", "Pd", "Pd", "Pd", "Pd", "Pd", "Pd", "Pd", "Pd", "Pd", "Pd", "Pd", "Pd", "Pd", "Pd", "Pd", "Pd", "Pd", "Pd", "Pd", "Pd", "Pd", "Pd", "Pd", "Pd", "Pd", "Pd", "Pd", "Pd", "Pd", "Pd", "Pd", "Pd", "Pd", "Pd"], "cartesian_positions_angstrom": [[-9.113, -11.705, -16.843], [-2.946, -4.368, -16.749], [-5.916, -5.319, -16.745], [-0.976, -1.249, -16.613], [-7.548, -8.495, -16.486], [-4.176, -10.175, -16.487], [-4.95, -7.644, -16.51], [-11.006, -6.821, -16.486], [-10.202, -9.411, -16.461], [-8.439, -5.575, -16.332], [-6.652, -11.27, -16.316], [-3.634, -1.77, -16.147], [-6.934, -3.049, -16.258], [-7.089, -0.227, -16.193], [-5.99, -9.355, -14.808], [-4.594, -4.109, -14.688], [-9.133, -7.525, -14.658], [-8.536, -10.407, -14.528], [-8.294, -3.94, -14.42], [-1.882, -4.987, -14.402], [-5.641, -1.625, -14.433], [-11.442, -10.549, -14.421], [-6.458, -6.574, -14.399], [-3.814, -6.785, -14.311], [-8.685, -1.483, -14.16], [-2.35, -2.659, -13.938], [-7.07, -12.326, -14.101], [-4.439, -8.925, -12.973], [-8.548, -5.818, -12.651], [-4.72, -0.143, -12.378], [-6.075, -4.699, -12.423], [-7.225, -0.816, -12.099], [-8.864, -9.749, -12.059], [-1.908, -1.093, -12.015], [-2.086, -4.798, -11.805], [-10.829, -7.45, -11.868], [-8.242, -3.145, -11.839], [-11.388, -10.672, -11.753], [-6.718, -8.081, -11.567], [-5.372, -10.916, -11.491], [-4.431, -7.312, -10.389], [-4.355, -4.634, -10.394], [-4.223, -1.589, -10.204], [-8.681, -6.893, -10.208], [-6.514, -3.142, -9.998], [-2.072, -3.102, -10.023], [-10.887, -9.048, -9.916], [-8.827, -1.441, -9.822], [-7.231, -9.579, -9.721], [-9.334, -11.102, -9.778], [-9.092, -8.606, -8.203], [-3.58, -8.447, -8.037], [-2.153, -4.433, -7.776], [-4.166, -0.197, -7.756], [-4.258, -6.048, -7.724], [-6.497, -4.578, -7.688], [-8.748, -6.023, -7.593], [-8.675, -0.021, -7.583], [-10.869, -10.84, -7.582], [-6.459, -10.814, -7.536], [-8.716, -7.684, -5.448], [-10.896, -9.228, -5.448], [-4.358, -7.684, -5.448], [-6.537, -9.228, -5.448], [-4.358, -1.532, -5.448], [-6.537, -3.076, -5.448], [-8.716, -1.532, -5.448], [-2.179, -3.076, -5.448], [-8.716, -6.152, -3.269], [-10.896, -10.772, -3.269], [-4.358, -6.152, -3.269], [-6.537, -10.772, -3.269], [-4.358, 0.0, -3.269], [-6.537, -4.62, -3.269], [0.0, 0.0, -3.269], [-2.179, -4.62, -3.269], [-8.716, -7.684, -1.09], [-10.896, -9.228, -1.09], [-4.358, -7.684, -1.09], [-6.537, -9.228, -1.09], [-4.358, -1.532, -1.09], [-6.537, -3.076, -1.09], [-8.716, -1.532, -1.09], [-2.179, -3.076, -1.09], [-8.716, -6.152, 1.09], [-10.896, -10.772, 1.09], [-4.358, -6.152, 1.09], [-6.537, -10.772, 1.09], [-4.358, 0.0, 1.09], [-6.537, -4.62, 1.09], [0.0, 0.0, 1.09], [-2.179, -4.62, 1.09], [-8.716, -7.684, 3.269], [-10.896, -9.228, 3.269], [-4.358, -7.684, 3.269], [-6.537, -9.228, 3.269], [-4.358, -1.532, 3.269], [-6.537, -3.076, 3.269], [-8.716, -1.532, 3.269], [-2.179, -3.076, 3.269], [-8.716, -6.152, 5.448], [-10.896, -10.772, 5.448], [-4.358, -6.152, 5.448], [-6.537, -10.772, 5.448], [-4.358, 0.0, 5.448], [-6.537, -4.62, 5.448], [0.0, 0.0, 5.448], [-2.179, -4.62, 5.448], [-4.335, -7.656, 7.565], [-4.096, -1.548, 7.594], [-8.532, -1.63, 7.632], [-8.881, -7.695, 7.603], [-8.599, -10.431, 7.621], [-6.39, -9.273, 7.826], [-11.018, -9.702, 7.861], [-2.057, -3.565, 8.013], [-6.973, -3.993, 8.101], [-4.517, -4.256, 8.519], [-6.581, -6.397, 8.64], [-6.188, -1.942, 9.26], [-11.083, -7.648, 9.284], [-8.868, -3.376, 9.657], [-3.94, -0.03, 9.736], [-8.811, -5.914, 9.831], [-7.643, -8.636, 9.937], [-12.265, -10.298, 9.823], [-8.185, -0.507, 10.034], [-6.137, -10.898, 10.163], [-4.553, -6.188, 10.113], [-9.671, -10.07, 10.241], [-2.402, -4.907, 10.405], [-3.944, -2.65, 10.577], [-1.687, -1.181, 11.144], [-10.594, -12.051, 11.316], [-9.738, -7.639, 11.616], [-7.706, -2.093, 11.981], [-3.533, -8.632, 11.944], [-7.855, -10.45, 12.159], [-8.775, -5.002, 12.185], [-4.441, -11.282, 12.414], [-7.282, -7.803, 12.534], [-4.973, -6.455, 12.522], [-4.258, -1.033, 12.611], [-3.738, -3.85, 12.892], [-2.395, -5.951, 12.886], [-6.347, -4.177, 12.942], [-1.254, -2.839, 13.161], [-10.288, -9.902, 13.336], [-6.547, -12.269, 13.384], [-6.524, -0.314, 13.905], [-9.217, -6.997, 14.353], [-3.364, -7.374, 14.698], [-8.541, -11.625, 14.84], [-6.289, -7.938, 14.916], [-8.964, -0.826, 14.793], [-8.105, -3.532, 14.886], [-5.868, -10.588, 14.937], [-5.53, -2.494, 14.877], [-2.048, -4.631, 14.966], [-2.891, -1.843, 14.929], [-4.896, -5.177, 15.038], [-12.039, -9.912, 15.255], [-8.728, -9.209, 15.286], [-7.331, -5.798, 15.5], [-7.398, -10.025, 17.129], [-4.812, -9.04, 17.156], [-10.744, -8.276, 16.966], [-8.181, -7.532, 17.072], [-4.757, -0.949, 17.014], [-2.184, -0.162, 16.958], [-12.71, -11.595, 17.064], [-10.063, -10.804, 16.978], [-6.448, -4.109, 17.074], [-3.816, -3.417, 16.996], [-1.191, -2.598, 16.934], [-7.338, -1.677, 16.928], [-5.598, -6.608, 17.208], [-3.018, -5.9, 17.108], [-9.115, -5.088, 17.068], [-5.668, -10.801, 19.126], [-11.708, -9.939, 19.117], [-9.139, -9.14, 19.174], [-6.526, -8.302, 19.164], [-3.021, -1.761, 19.068], [-9.16, -0.95, 19.037], [-6.56, -0.119, 19.089], [-8.309, -11.626, 19.113], [-4.693, -4.982, 19.148], [-2.11, -4.206, 19.093], [-8.228, -3.36, 19.054], [-5.62, -2.533, 19.106], [-3.791, -7.474, 19.177], [-9.956, -6.688, 19.166], [-7.345, -5.816, 19.133], [-12.688, -11.62, 21.149], [-10.032, -10.748, 21.207], [-7.369, -9.928, 21.182], [-4.743, -9.139, 21.105], [-1.288, -2.534, 21.139], [-7.438, -1.775, 21.148], [-4.826, -0.934, 21.173], [-2.222, -0.1, 21.172], [-2.929, -5.842, 21.298], [-9.09, -5.004, 21.126], [-6.482, -4.21, 21.168], [-3.893, -3.388, 21.168], [-10.839, -8.284, 21.478], [-8.19, -7.459, 21.27], [-5.482, -6.671, 21.149]]}, "structure_relaxed_in_r2scan": {"lattice_angstrom": [[-8.716, 0.0, 0.0], [-4.358, -12.304, 0.0], [-5.999, -4.72, 39.727]], "species": ["Al", "Al", "Al", "Sb", "Pd", "Pd", "Pd", "Pd", "Pd", "Pd", "Pd", "Pd", "Pd", "Pd", "Al", "Pd", "Sb", "Pd", "Al", "Pd", "Sb", "Sb", "Pd", "Sb", "Pd", "Ga", "Al", "Pd", "Pd", "Pd", "Sb", "Ga", "Sb", "Pd", "Ga", "Pd", "Pd", "Pd", "Pd", "Sb", "Sb", "Pd", "Sb", "Sb", "Al", "Pd", "Al", "Sb", "Al", "Pd", "Pd", "Pd", "Sb", "Ga", "Ga", "Sb", "Ga", "Ga", "Sb", "Sb", "Sb", "Al", "Sb", "Al", "Sb", "Al", "Sb", "Al", "Ga", "Sb", "Ga", "Sb", "Ga", "Sb", "Ga", "Sb", "Sb", "Al", "Sb", "Al", "Sb", "Al", "Sb", "Al", "Ga", "Sb", "Ga", "Sb", "Ga", "Sb", "Ga", "Sb", "Sb", "Al", "Sb", "Al", "Sb", "Al", "Sb", "Al", "Ga", "Sb", "Ga", "Sb", "Ga", "Sb", "Ga", "Sb", "Sb", "Sb", "Sb", "Sb", "Pd", "Al", "Al", "Al", "Al", "Pd", "Pd", "Pd", "Pd", "Pd", "Pd", "Ga", "Pd", "Pd", "Ga", "Sb", "Ga", "Ga", "Pd", "Sb", "Pd", "Pd", "Pd", "Pd", "Sb", "Pd", "Pd", "Pd", "Sb", "Pd", "Pd", "Pd", "Al", "Sb", "Sb", "Pd", "Al", "Sb", "Pd", "Pd", "Pd", "Pd", "Pd", "Pd", "Pd", "Pd", "Pd", "Pd", "Pd", "Sb", "Al", "Al", "Pd", "Pd", "Pd", "Pd", "Pd", "Pd", "Pd", "Pd", "Pd", "Pd", "Pd", "Pd", "Pd", "Pd", "Pd", "Pd", "Pd", "Pd", "Pd", "Pd", "Pd", "Pd", "Pd", "Pd", "Pd", "Pd", "Pd", "Pd", "Pd", "Pd", "Pd", "Pd", "Pd", "Pd", "Pd", "Pd", "Pd", "Pd", "Pd", "Pd", "Pd", "Pd", "Pd", "Pd", "Pd"], "cartesian_positions_angstrom": [[-9.115, -11.705, -16.857], [-2.953, -4.378, -16.776], [-5.91, -5.324, -16.775], [-0.978, -1.279, -16.641], [-7.541, -8.526, -16.479], [-4.181, -10.183, -16.47], [-4.959, -7.656, -16.518], [-11.006, -6.806, -16.511], [-10.202, -9.404, -16.458], [-8.439, -5.587, -16.355], [-6.647, -11.297, -16.305], [-3.623, -1.773, -16.153], [-6.922, -3.06, -16.258], [-7.119, -0.243, -16.211], [-5.982, -9.36, -14.785], [-4.578, -4.07, -14.692], [-9.143, -7.529, -14.694], [-8.552, -10.463, -14.526], [-8.304, -3.972, -14.453], [-1.896, -4.986, -14.406], [-5.644, -1.608, -14.426], [-11.437, -10.576, -14.432], [-6.458, -6.551, -14.433], [-3.823, -6.771, -14.345], [-8.669, -1.514, -14.189], [-2.338, -2.652, -13.947], [-7.0, -12.298, -14.048], [-4.406, -8.881, -12.95], [-8.558, -5.852, -12.683], [-4.686, -0.112, -12.356], [-6.109, -4.672, -12.472], [-7.219, -0.849, -12.12], [-8.856, -9.715, -12.07], [-1.865, -1.1, -12.004], [-2.062, -4.776, -11.819], [-10.811, -7.457, -11.904], [-8.306, -3.15, -11.876], [-11.389, -10.707, -11.767], [-6.697, -8.072, -11.536], [-5.373, -10.861, -11.48], [-4.425, -7.224, -10.389], [-4.36, -4.575, -10.499], [-4.2, -1.6, -10.226], [-8.676, -6.87, -10.209], [-6.503, -3.138, -10.043], [-2.059, -3.128, -9.994], [-10.926, -9.047, -9.971], [-8.806, -1.484, -9.813], [-7.279, -9.536, -9.708], [-9.335, -11.094, -9.766], [-9.192, -8.554, -8.222], [-3.574, -8.392, -8.07], [-2.159, -4.45, -7.74], [-4.183, -0.229, -7.774], [-4.285, -6.019, -7.729], [-6.525, -4.562, -7.702], [-8.76, -6.027, -7.591], [-8.67, -0.008, -7.603], [-10.877, -10.796, -7.588], [-6.478, -10.821, -7.557], [-8.716, -7.684, -5.448], [-10.896, -9.228, -5.448], [-4.358, -7.684, -5.448], [-6.537, -9.228, -5.448], [-4.358, -1.532, -5.448], [-6.537, -3.076, -5.448], [-8.716, -1.532, -5.448], [-2.179, -3.076, -5.448], [-8.716, -6.152, -3.269], [-10.896, -10.772, -3.269], [-4.358, -6.152, -3.269], [-6.537, -10.772, -3.269], [-4.358, 0.0, -3.269], [-6.537, -4.62, -3.269], [0.0, 0.0, -3.269], [-2.179, -4.62, -3.269], [-8.716, -7.684, -1.09], [-10.896, -9.228, -1.09], [-4.358, -7.684, -1.09], [-6.537, -9.228, -1.09], [-4.358, -1.532, -1.09], [-6.537, -3.076, -1.09], [-8.716, -1.532, -1.09], [-2.179, -3.076, -1.09], [-8.716, -6.152, 1.09], [-10.896, -10.772, 1.09], [-4.358, -6.152, 1.09], [-6.537, -10.772, 1.09], [-4.358, 0.0, 1.09], [-6.537, -4.62, 1.09], [0.0, 0.0, 1.09], [-2.179, -4.62, 1.09], [-8.716, -7.684, 3.269], [-10.896, -9.228, 3.269], [-4.358, -7.684, 3.269], [-6.537, -9.228, 3.269], [-4.358, -1.532, 3.269], [-6.537, -3.076, 3.269], [-8.716, -1.532, 3.269], [-2.179, -3.076, 3.269], [-8.716, -6.152, 5.448], [-10.896, -10.772, 5.448], [-4.358, -6.152, 5.448], [-6.537, -10.772, 5.448], [-4.358, 0.0, 5.448], [-6.537, -4.62, 5.448], [0.0, 0.0, 5.448], [-2.179, -4.62, 5.448], [-4.378, -7.689, 7.533], [-4.064, -1.492, 7.605], [-8.537, -1.673, 7.594], [-8.894, -7.675, 7.627], [-8.627, -10.423, 7.683], [-6.421, -9.301, 7.81], [-11.019, -9.632, 7.853], [-2.08, -3.507, 8.03], [-6.969, -3.985, 8.098], [-4.53, -4.243, 8.552], [-6.605, -6.4, 8.638], [-6.194, -1.918, 9.243], [-11.142, -7.613, 9.298], [-8.853, -3.376, 9.658], [-3.919, 0.017, 9.749], [-8.842, -5.902, 9.803], [-7.617, -8.677, 9.94], [-12.203, -10.297, 9.841], [-8.214, -0.53, 10.004], [-6.077, -10.897, 10.163], [-4.545, -6.197, 10.083], [-9.674, -10.052, 10.301], [-2.408, -4.877, 10.379], [-3.989, -2.622, 10.57], [-1.686, -1.19, 11.139], [-10.594, -12.08, 11.286], [-9.722, -7.624, 11.586], [-7.716, -2.092, 12.009], [-3.517, -8.581, 11.931], [-7.804, -10.44, 12.171], [-8.812, -4.983, 12.182], [-4.437, -11.246, 12.406], [-7.288, -7.791, 12.518], [-4.998, -6.446, 12.482], [-4.229, -1.002, 12.594], [-3.753, -3.836, 12.891], [-2.409, -5.949, 12.865], [-6.363, -4.19, 12.945], [-1.268, -2.821, 13.167], [-10.282, -9.901, 13.304], [-6.524, -12.261, 13.382], [-6.52, -0.297, 13.867], [-9.224, -6.961, 14.373], [-3.347, -7.378, 14.676], [-8.535, -11.609, 14.838], [-6.291, -7.958, 14.893], [-8.939, -0.84, 14.778], [-8.117, -3.567, 14.88], [-5.822, -10.596, 14.942], [-5.556, -2.474, 14.847], [-2.051, -4.621, 14.939], [-2.903, -1.834, 14.928], [-4.882, -5.165, 15.027], [-11.991, -9.91, 15.274], [-8.711, -9.192, 15.25], [-7.298, -5.815, 15.507], [-7.393, -10.019, 17.108], [-4.815, -9.068, 17.134], [-10.76, -8.265, 16.977], [-8.186, -7.531, 17.058], [-4.755, -0.952, 16.99], [-2.177, -0.156, 16.941], [-12.69, -11.615, 17.05], [-10.033, -10.794, 16.976], [-6.448, -4.128, 17.072], [-3.827, -3.402, 16.998], [-1.196, -2.595, 16.93], [-7.337, -1.701, 16.917], [-5.577, -6.628, 17.195], [-3.016, -5.881, 17.073], [-9.119, -5.08, 17.058], [-5.676, -10.816, 19.123], [-11.708, -9.948, 19.116], [-9.126, -9.132, 19.167], [-6.503, -8.309, 19.157], [-3.02, -1.755, 19.079], [-9.152, -0.956, 19.035], [-6.547, -0.125, 19.088], [-8.314, -11.631, 19.102], [-4.684, -4.991, 19.154], [-2.105, -4.194, 19.1], [-8.213, -3.365, 19.071], [-5.61, -2.546, 19.112], [-3.788, -7.476, 19.166], [-9.963, -6.682, 19.155], [-7.349, -5.832, 19.118], [-12.688, -11.63, 21.161], [-10.028, -10.752, 21.206], [-7.358, -9.94, 21.172], [-4.738, -9.149, 21.12], [-1.256, -2.538, 21.147], [-7.412, -1.776, 21.167], [-4.82, -0.938, 21.2], [-2.219, -0.118, 21.191], [-2.921, -5.838, 21.308], [-9.079, -5.012, 21.138], [-6.466, -4.218, 21.184], [-3.876, -3.385, 21.195], [-10.846, -8.278, 21.461], [-8.19, -7.47, 21.261], [-5.47, -6.682, 21.157]]}}, {"contact_face": "(100)", "contact_strains_percent": [5.8, -0.4], "area_angstrom2": 80.4, "formula": "Al22Ga19Pd68Sb37", "electron_barrier_eV": 0.49, "hole_barrier_eV": 0.35, "interface_energy_J_per_m2": -2.34, "rough_electron_barriers_at_the_semiconductors_upper_and_lower_faces_from_the_field_in_its_middle_eV": [0.58, 0.41], "depth_of_the_deepest_atom_whose_bonding_differs_from_the_bulks_angstrom": 4.6, "k_mesh": [4, 2, 1], "largest_force_eV_per_angstrom": 0.027, "relaxation_settled": true, "thickest_mixed_layer_angstrom": 6.3, "contact_atoms": 68, "contact_atoms_over_3.6_angstrom_from_the_semiconductors": 11, "structure_from_the_learned_potential": {"lattice_angstrom": [[0.0, 6.152, 0.0], [-13.075, 0.0, 0.0], [-1.136, -2.171, 37.739]], "species": ["Ga", "Pd", "Pd", "Pd", "Pd", "Pd", "Pd", "Pd", "Pd", "Pd", "Al", "Ga", "Sb", "Al", "Al", "Pd", "Sb", "Pd", "Pd", "Pd", "Pd", "Pd", "Pd", "Pd", "Pd", "Ga", "Sb", "Sb", "Al", "Al", "Pd", "Sb", "Sb", "Pd", "Sb", "Al", "Sb", "Sb", "Ga", "Ga", "Ga", "Sb", "Sb", "Al", "Sb", "Al", "Sb", "Al", "Ga", "Sb", "Ga", "Sb", "Ga", "Sb", "Sb", "Al", "Sb", "Al", "Sb", "Al", "Ga", "Sb", "Ga", "Sb", "Ga", "Sb", "Sb", "Al", "Sb", "Al", "Sb", "Al", "Ga", "Sb", "Ga", "Sb", "Ga", "Sb", "Sb", "Sb", "Al", "Sb", "Al", "Al", "Sb", "Sb", "Pd", "Pd", "Sb", "Pd", "Pd", "Ga", "Ga", "Pd", "Ga", "Pd", "Pd", "Ga", "Sb", "Pd", "Sb", "Pd", "Pd", "Pd", "Pd", "Pd", "Pd", "Pd", "Pd", "Pd", "Pd", "Sb", "Al", "Al", "Al", "Al", "Pd", "Pd", "Pd", "Pd", "Pd", "Pd", "Pd", "Pd", "Pd", "Pd", "Pd", "Pd", "Pd", "Pd", "Pd", "Pd", "Pd", "Pd", "Pd", "Pd", "Pd", "Pd", "Pd", "Pd", "Pd", "Pd", "Pd", "Pd", "Pd", "Pd"], "cartesian_positions_angstrom": [[-4.618, 0.634, -16.13], [-11.125, 0.636, -15.773], [-2.019, 1.791, -15.763], [-5.951, 2.918, -15.733], [-8.497, 1.767, -15.681], [-0.748, 5.503, -15.656], [-12.524, 3.098, -15.579], [-9.754, 4.381, -15.554], [-7.03, 5.532, -15.536], [-3.434, 4.436, -15.54], [-11.792, 5.094, -14.222], [-1.516, 3.433, -14.056], [-10.514, 2.422, -13.972], [-6.564, 1.241, -13.924], [-5.378, 4.491, -13.926], [-4.003, 2.217, -13.844], [-2.424, 0.086, -13.691], [-7.845, 3.57, -13.644], [-13.006, 1.149, -13.592], [-8.976, 0.062, -13.498], [-12.819, 3.701, -12.294], [-4.934, 6.159, -12.093], [-5.836, 2.773, -11.889], [-2.573, 4.291, -11.838], [-10.094, 4.043, -11.79], [-7.267, 5.21, -11.818], [-8.436, 1.854, -11.562], [-11.744, 0.07, -11.516], [-3.399, 2.031, -11.384], [-11.538, 2.622, -10.315], [-1.084, 2.356, -10.204], [-4.626, 4.477, -9.996], [-0.641, 4.906, -9.867], [-2.886, 0.225, -9.832], [-8.712, 4.692, -9.6], [-6.8, 2.894, -9.573], [-2.011, 1.702, -7.773], [-10.915, 1.678, -7.756], [-4.212, 6.16, -7.623], [-8.793, 0.13, -7.52], [-13.014, 0.072, -7.516], [-6.471, 1.401, -7.486], [-8.716, 4.62, -5.448], [-10.896, 3.076, -5.448], [-4.358, 4.62, -5.448], [-6.537, 3.076, -5.448], [0.0, 4.62, -5.448], [-2.179, 3.076, -5.448], [-8.716, 0.0, -3.269], [-10.896, 1.532, -3.269], [-4.358, 0.0, -3.269], [-6.537, 1.532, -3.269], [0.0, 0.0, -3.269], [-2.179, 1.532, -3.269], [-8.716, 4.62, -1.09], [-10.896, 3.076, -1.09], [-4.358, 4.62, -1.09], [-6.537, 3.076, -1.09], [0.0, 4.62, -1.09], [-2.179, 3.076, -1.09], [-8.716, 0.0, 1.09], [-10.896, 1.532, 1.09], [-4.358, 0.0, 1.09], [-6.537, 1.532, 1.09], [0.0, 0.0, 1.09], [-2.179, 1.532, 1.09], [-8.716, 4.62, 3.269], [-10.896, 3.076, 3.269], [-4.358, 4.62, 3.269], [-6.537, 3.076, 3.269], [0.0, 4.62, 3.269], [-2.179, 3.076, 3.269], [-8.716, 0.0, 5.448], [-10.896, 1.532, 5.448], [-4.358, 0.0, 5.448], [-6.537, 1.532, 5.448], [0.0, 0.0, 5.448], [-2.179, 1.532, 5.448], [-4.296, 4.366, 7.362], [-8.605, 4.528, 7.458], [-10.789, 2.972, 7.675], [-12.995, 4.54, 7.749], [-6.524, 2.869, 7.8], [-2.045, 2.881, 7.909], [-4.93, 0.577, 8.999], [-9.419, 1.033, 9.187], [-10.279, 4.741, 9.517], [-2.969, 4.806, 9.731], [-0.366, 1.048, 10.033], [-7.103, 2.032, 10.038], [-2.861, 1.922, 10.071], [-4.995, 3.503, 10.472], [-11.276, 2.756, 10.599], [-12.966, 4.705, 10.507], [-8.142, 4.31, 10.815], [-6.052, 5.682, 11.127], [-10.936, 0.461, 11.591], [-1.909, 3.71, 11.739], [-4.188, 1.049, 12.259], [-1.679, 6.18, 12.273], [-8.68, 1.623, 12.349], [-12.985, 2.471, 12.372], [-10.12, 4.03, 12.419], [-6.308, 2.962, 12.581], [-4.069, 4.596, 12.858], [-7.774, 5.467, 13.236], [-12.293, 4.748, 14.009], [-10.887, 1.919, 14.182], [-1.857, 3.526, 14.234], [-4.444, 2.175, 14.51], [-8.371, 3.176, 14.481], [-0.382, 0.967, 14.487], [-9.934, 5.691, 14.58], [-5.84, 4.414, 14.723], [-6.921, 1.097, 14.786], [-3.12, 5.842, 14.816], [-9.107, 1.392, 16.286], [-7.758, 5.224, 16.156], [-6.413, 2.768, 16.463], [-11.65, 0.242, 16.298], [-10.374, 3.912, 16.205], [-2.417, 1.573, 16.249], [-1.139, 5.238, 16.264], [-12.897, 2.844, 16.198], [-5.139, 0.217, 16.277], [-3.764, 4.015, 16.332], [-9.729, 5.768, 18.21], [-8.45, 3.322, 18.174], [-7.142, 0.827, 18.219], [-12.278, 4.589, 18.254], [-11.014, 2.127, 18.213], [-3.09, 5.853, 18.221], [-1.768, 3.392, 18.222], [-0.499, 0.943, 18.212], [-5.744, 4.626, 18.266], [-4.408, 2.111, 18.193], [-10.313, 3.931, 20.131], [-9.032, 1.498, 20.143], [-7.78, 5.12, 20.081], [-12.949, 2.733, 20.168], [-11.61, 0.346, 20.147], [-3.798, 3.938, 20.084], [-2.477, 1.535, 20.125], [-1.16, 5.239, 20.119], [-6.445, 2.704, 20.08], [-5.069, 0.345, 20.126]]}, "structure_relaxed_in_r2scan": {"lattice_angstrom": [[0.0, 6.152, 0.0], [-13.075, 0.0, 0.0], [-1.125, -2.202, 37.714]], "species": ["Ga", "Pd", "Pd", "Pd", "Pd", "Pd", "Pd", "Pd", "Pd", "Pd", "Al", "Ga", "Sb", "Al", "Al", "Pd", "Sb", "Pd", "Pd", "Pd", "Pd", "Pd", "Pd", "Pd", "Pd", "Ga", "Sb", "Sb", "Al", "Al", "Pd", "Sb", "Sb", "Pd", "Sb", "Al", "Sb", "Sb", "Ga", "Ga", "Ga", "Sb", "Sb", "Al", "Sb", "Al", "Sb", "Al", "Ga", "Sb", "Ga", "Sb", "Ga", "Sb", "Sb", "Al", "Sb", "Al", "Sb", "Al", "Ga", "Sb", "Ga", "Sb", "Ga", "Sb", "Sb", "Al", "Sb", "Al", "Sb", "Al", "Ga", "Sb", "Ga", "Sb", "Ga", "Sb", "Sb", "Sb", "Al", "Sb", "Al", "Al", "Sb", "Sb", "Pd", "Pd", "Sb", "Pd", "Pd", "Ga", "Ga", "Pd", "Ga", "Pd", "Pd", "Ga", "Sb", "Pd", "Sb", "Pd", "Pd", "Pd", "Pd", "Pd", "Pd", "Pd", "Pd", "Pd", "Pd", "Sb", "Al", "Al", "Al", "Al", "Pd", "Pd", "Pd", "Pd", "Pd", "Pd", "Pd", "Pd", "Pd", "Pd", "Pd", "Pd", "Pd", "Pd", "Pd", "Pd", "Pd", "Pd", "Pd", "Pd", "Pd", "Pd", "Pd", "Pd", "Pd", "Pd", "Pd", "Pd", "Pd", "Pd"], "cartesian_positions_angstrom": [[-4.675, 0.663, -16.174], [-11.131, 0.684, -15.767], [-2.033, 1.838, -15.782], [-5.997, 2.947, -15.744], [-8.541, 1.813, -15.703], [-0.758, 5.552, -15.696], [-12.548, 3.138, -15.615], [-9.808, 4.394, -15.606], [-7.104, 5.561, -15.57], [-3.46, 4.477, -15.546], [-11.83, 5.127, -14.243], [-1.545, 3.49, -14.09], [-10.559, 2.498, -13.962], [-6.622, 1.272, -13.952], [-5.44, 4.55, -13.969], [-4.037, 2.284, -13.875], [-2.452, 0.145, -13.73], [-7.893, 3.614, -13.679], [-13.019, 1.189, -13.631], [-9.101, 0.097, -13.536], [-12.837, 3.685, -12.341], [-4.958, 6.235, -12.154], [-5.875, 2.806, -11.926], [-2.585, 4.331, -11.878], [-10.144, 3.96, -11.683], [-7.334, 5.288, -11.896], [-8.45, 1.846, -11.531], [-11.695, 0.072, -11.557], [-3.44, 2.079, -11.42], [-11.665, 2.582, -10.267], [-1.164, 2.45, -10.193], [-4.708, 4.574, -10.08], [-0.618, 4.976, -9.907], [-2.92, 0.266, -9.859], [-8.651, 4.756, -9.632], [-6.778, 2.886, -9.587], [-1.943, 1.651, -7.761], [-10.878, 1.68, -7.746], [-4.161, 6.184, -7.603], [-8.762, 0.137, -7.5], [-12.944, 0.022, -7.539], [-6.435, 1.405, -7.493], [-8.716, 4.62, -5.448], [-10.896, 3.076, -5.448], [-4.358, 4.62, -5.448], [-6.537, 3.076, -5.448], [0.0, 4.62, -5.448], [-2.179, 3.076, -5.448], [-8.716, 0.0, -3.269], [-10.896, 1.532, -3.269], [-4.358, 0.0, -3.269], [-6.537, 1.532, -3.269], [0.0, 0.0, -3.269], [-2.179, 1.532, -3.269], [-8.716, 4.62, -1.09], [-10.896, 3.076, -1.09], [-4.358, 4.62, -1.09], [-6.537, 3.076, -1.09], [0.0, 4.62, -1.09], [-2.179, 3.076, -1.09], [-8.716, 0.0, 1.09], [-10.896, 1.532, 1.09], [-4.358, 0.0, 1.09], [-6.537, 1.532, 1.09], [0.0, 0.0, 1.09], [-2.179, 1.532, 1.09], [-8.716, 4.62, 3.269], [-10.896, 3.076, 3.269], [-4.358, 4.62, 3.269], [-6.537, 3.076, 3.269], [0.0, 4.62, 3.269], [-2.179, 3.076, 3.269], [-8.716, 0.0, 5.448], [-10.896, 1.532, 5.448], [-4.358, 0.0, 5.448], [-6.537, 1.532, 5.448], [0.0, 0.0, 5.448], [-2.179, 1.532, 5.448], [-4.288, 4.377, 7.402], [-8.623, 4.526, 7.474], [-10.769, 2.872, 7.782], [-13.012, 4.554, 7.814], [-6.5, 2.885, 7.812], [-2.05, 2.747, 7.936], [-4.796, 0.635, 9.018], [-9.278, 0.957, 9.142], [-10.307, 4.687, 9.543], [-2.65, 4.634, 9.559], [-0.155, 0.994, 9.484], [-6.986, 1.98, 10.018], [-2.591, 1.69, 10.19], [-4.821, 3.52, 10.423], [-11.299, 2.709, 10.643], [-12.942, 4.81, 10.669], [-8.122, 4.232, 10.758], [-6.067, 5.63, 11.078], [-10.848, 0.416, 11.689], [-1.892, 3.678, 11.731], [-4.25, 1.036, 12.178], [-1.762, 6.056, 12.497], [-8.6, 1.612, 12.293], [-13.189, 2.088, 12.076], [-10.076, 3.973, 12.38], [-6.288, 3.063, 12.5], [-4.06, 4.553, 12.87], [-7.777, 5.445, 13.225], [-12.315, 4.778, 13.883], [-10.98, 1.986, 14.112], [-1.82, 3.478, 14.198], [-4.476, 2.159, 14.444], [-8.365, 3.138, 14.432], [-0.382, 1.01, 14.503], [-9.969, 5.721, 14.511], [-5.864, 4.42, 14.7], [-6.974, 1.059, 14.802], [-3.14, 5.834, 14.807], [-9.138, 1.398, 16.247], [-7.8, 5.204, 16.138], [-6.418, 2.763, 16.412], [-11.66, 0.237, 16.247], [-10.387, 3.918, 16.14], [-2.442, 1.576, 16.223], [-1.166, 5.248, 16.224], [-12.905, 2.863, 16.181], [-5.143, 0.227, 16.256], [-3.794, 3.996, 16.282], [-9.751, 5.77, 18.166], [-8.46, 3.319, 18.133], [-7.139, 0.84, 18.173], [-12.298, 4.586, 18.209], [-11.028, 2.139, 18.168], [-3.119, 5.846, 18.176], [-1.804, 3.402, 18.184], [-0.52, 0.946, 18.176], [-5.772, 4.62, 18.22], [-4.435, 2.105, 18.165], [-10.328, 3.928, 20.094], [-9.051, 1.503, 20.107], [-7.802, 5.132, 20.039], [-12.964, 2.752, 20.139], [-11.635, 0.338, 20.1], [-3.833, 3.945, 20.053], [-2.497, 1.535, 20.089], [-1.172, 5.249, 20.085], [-6.463, 2.699, 20.061], [-5.086, 0.345, 20.113]]}}], "notes_on_the_results": {"notes": ["in all of its cells the two crystals have mixed, so the interface isn't abrupt: the barrier there is that of the mixed layer found, and not of the contact's own crystal and face, and the interface energy includes the heat of that reaction, as far as this thin cell and short search let it go", "the search could add or remove atoms at the chemical potentials given, as if from a reservoir, and the interface energy includes what that gained; had the two crystals been their only source, with pure elements left over or the alloy's proportions shifted, the same cells would give −2.52 J/m², or less if those elements reacted in turn"]}, "run_times": ["structure search with the learned potential PET-MAD, 8 runs (146 to 211 atoms): 638 to 1,520 s each on 16 vCPUs (AMD EPYC, Intel Xeon).", "r²SCAN relaxation in our DFT code, 2 runs (146 to 148 atoms): 435 to 614 s each on 16 vCPUs (AMD EPYC).", "r²SCAN single point in our DFT code (148 atoms): 865 s on 60 vCPUs (Intel Xeon).", "r²SCAN relaxation in our DFT code (209 atoms): 604 s on 60 vCPUs (Intel Xeon).", "r²SCAN single point in our DFT code (209 atoms): 331 s on 60 vCPUs (Intel Xeon).", "r²SCAN single point in our DFT code (146 atoms): 181 s on 16 vCPUs (AMD EPYC)."]}